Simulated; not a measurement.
{"formula": "TlS", "space_group": "I4/mcm", "property": "an insulator's quasiparticle gap, as photoemission measures it", "method": {"name": "a repeat of G₀W₀, starting from the crystal as relaxed in r²SCAN+rVV10", "program": "VASP 6.6.1", "settings": {"start": "r²SCAN"}, "as_run": ["G₀W₀ was repeated only on a coarser k-mesh and with the smaller bases, with no estimate of the repeat's own error. The corrections for finer meshes and for the largest basis are our DFT code's in both results, and are unchecked."], "by_quantity": ["band gap, least direct gap: G₀W₀ from r²SCAN"], "the_first_calculation_in_general": "One step of many-body perturbation theory corrects a starting functional's band edges for screened exchange and correlation. Excitons, phonons and spin–orbit coupling, which usually lower absorption edges, are left out. Started from r²SCAN it averaged 0.1 eV above 24 simple solids' measured gaps, and started from HSE06 0.3, scattering by 0.2. From r²SCAN, shallow filled d levels left gaps too narrow, by 1.4 eV in CuCl and 0.5 in ZnO, probably partly because our basis is incomplete. Our DFT code calculates the quasiparticle levels. Our own scripts extrapolate them in plane waves and k-points, interpolate the corrections onto the crystal's denser bands, and for heavy atoms may estimate spin–orbit coupling from its effect in r²SCAN."}, "caution": "Some of these results are doubtful; see the notes after them.", "values": {"band_gap_by_G₀W₀_from_r²SCAN_in_eV": 1.37, "least_direct_gap_by_G₀W₀_from_r²SCAN_in_eV": 1.86, "excess_of_the_least_direct_gap_over_the_band_gap_by_G₀W₀_from_r²SCAN_in_eV": 0.5}, "structure": {"cell": {"a": 7.761, "c": 6.855}, "sites": [["Tl", "4a", 0, 0, 0.25], ["Tl", "4b", 0, 0.5, 0.25], ["S", "8h", 0.1745, 0.6745, 0]], "relaxed_in": "r²SCAN+rVV10", "starting_structure": "a measured one from the Crystallography Open Database"}, "notes_on_the_results": {"notes": ["VASP repeated G₀W₀ from r²SCAN on the ground state's structure, with its own PAW files, on 4 k-points. A band edge lies off that mesh, so the two codes are taken to differ there as they do on it. VASP also repeated the runs that extrapolate the basis, up to a cutoff of 165 eV in the screening, on a coarse mesh. The corrections for finer meshes and higher cutoffs are our DFT code's.", "Band gap by G₀W₀: 1.37 eV with VASP's runs in place of those of our DFT code, against 1.34 from our DFT code alone. The least direct gap is 1.86 eV, against 1.83.", "G₀W₀ was repeated only on a coarser k-mesh and with the smaller bases, with no estimate of the repeat's own error. The corrections for finer meshes and for the largest basis are our DFT code's in both results, and are unchecked."]}, "run_times": {"this_calculation": ["VASP, G₀W₀@r²SCAN quasiparticle energies with their ground state, 3 runs (8 atoms, 4 k-points): from 3.0 min (560 bands, 105 eV screening cutoff) to 8.0 min (1,056 bands, 165 eV screening cutoff) on 16 vCPUs, summing to 14 min."]}}